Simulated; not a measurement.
{"formula": "Tl3TiCl7", "space_group": "Cm", "property": "orbital make-up of the electronic states", "method": {"name": "r²SCAN+rVV10, with Löwdin's projections of the states", "program": "our DFT code", "known_error": "In our tests on 61 crystals, our DFT code and VASP agreed within 0.05 eV on a centre and 1 point on a share nine times in ten, but another choice of orbitals often changes a share by 10 to 60% of itself, and typically moves a centre by 0.1 eV, or by 0.3 for an early metal's d and 0.7 for a metal's p."}, "notes": ["Our DFT code projects the states on free atoms' orbitals, made orthogonal by Löwdin's method, and our own script averages over energy, so counts and shares are approximate.", "A shell's centre is the mean energy of the middle 80% of its filled states, over all its element's atoms, and its marks are the means around their 10% and 90% points. Its count includes its share of the bonds, so a formally empty shell has one too.", "Energies are from the valence-band top, and states are counted down to −17 eV. A shell may have gaps between its marks, so its centre is a mean and needn't be a level. Weight in a distant band can pull a mark far out, and the centre too.", "The shares of the highest filled and the lowest empty state are means over any states that are degenerate with them. Those within 0.3 eV can differ, since a flatter band nearby can outweigh that state.", "The rest of the states lies in shells that aren't named, such as most elements' outer s, or in no orbital, as between the atoms. Most metals' empty p shells aren't projected on, so their neighbours' counts and shares take in part of that weight.", "These states are calculated without spin–orbit coupling, which would split Tl 6p.", "The remaining notes are on the crystal's structure and ground state.", "The gap of a halide in r²SCAN+rVV10 is typically 25 to 35% too narrow, by our tests."], "caution": "The crystal's structure or ground state is in some doubt; see the notes after the results.", "values": {"filled_shells": {"Tl 6s": {"electrons_per_atom": 1.9, "centre_eV": -3.1, "lower_mark_eV": -4.8, "upper_mark_eV": -0.3}, "Tl 6p": {"electrons_per_atom": 0.8, "centre_eV": null, "lower_mark_eV": null, "upper_mark_eV": -0.9}, "Ti 3d": {"electrons_per_atom": 2.4, "centre_eV": null, "lower_mark_eV": null, "upper_mark_eV": -1.5}, "Cl 3p": {"electrons_per_atom": 5.4, "centre_eV": -2.18, "lower_mark_eV": -3.9, "upper_mark_eV": -0.8}}, "shares_within_0.3_eV_of_the_valence_band_top_percent": {"Cl 3p": 62, "Tl 6s": 31, "Tl 6p": 3, "Ti 3d": 2, "the rest": 1}, "shares_within_0.3_eV_of_the_conduction_band_bottom_percent": {"Ti 3d": 80, "Cl 3p": 15, "Tl 6p": 3, "Tl 6s": 1, "the rest": 1}, "shares_of_the_highest_filled_state_percent": {"Cl 3p": 63, "Tl 6s": 33, "Tl 6p": 2, "Ti 3d": 1, "the rest": 1}, "shares_of_the_lowest_empty_state_percent": {"Ti 3d": 83, "Cl 3p": 10, "Tl 6p": 5, "the rest": 1}}, "structure": {"cell": {"a": 9.54, "b": 9.788, "c": 7.323, "beta": 112.78}, "sites": [["Tl", "2a", 0, 0, 0], ["Tl", "4b", 0.0285, 0.2554, 0.4421], ["Ti", "2a", 0.518, 0, -0.0669], ["Cl", "2a", 0.3756, 0, 0.1293], ["Cl", "2a", 0.6595, 0, 0.7264], ["Cl", "2a", 0.9864, 0, 0.6165], ["Cl", "4b", 0.1834, 0.3295, 0.1264], ["Cl", "4b", 0.3643, 0.1725, 0.7322]], "relaxed_in": "r²SCAN+rVV10", "starting_structure": "a calculated one from the Alexandria database"}, "ground_state": {"method": "r²SCAN+rVV10", "program": "our DFT code", "energy_above_hull_meV_per_atom": 71, "magnetic_order": "none"}, "notes_on_the_results": {"notes": ["Part of Tl 6p lies far down, among the s bands, which pull its lower mark down to −14.6 eV, and can pull its centre too, which comes out at −4.84 eV, so neither is given as a value.", "Part of Ti 3d lies far down, among the s bands, which pull its lower mark down to −8.6 eV, and can pull its centre too, which comes out at −3.23 eV, so neither is given as a value.", "The remaining notes are on the crystal's structure and ground state.", "The crystal's relaxation moved far from the starting structure.", "The crystal's strongest bonds, judged by their lengths, formed layers before its relaxation, and now form a three-dimensional network."]}, "run_times": {"this_property": ["Our DFT code, r²SCAN+rVV10 single point with density of states (11 atoms, 4×4×4 k-mesh, 648-point k-mesh for the density of states): 61 s on 16 vCPUs (Intel Xeon)."]}}